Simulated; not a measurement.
{"formula": "TlSnSbO6", "space_group": "P4_2nm", "property": "elastic stiffness", "method": {"name": "r²SCAN, from the stresses under strains of about 1% with the atoms relaxed, at 0 K", "program": "dft", "known_error": "In our tests of r²SCAN on semiconductors and insulators without moments, the bulk modulus was typically 6% from the measured one (167 crystals), and the shear modulus 4%, mostly too high (57)."}, "notes": ["The constants are the independent ones, in Voigt's notation, with x along a and y in the plane of a and b.", "The first three moduli are a polycrystal's, as Hill's means of Reuss's and Voigt's bounds, and they give the sound speeds and the Debye temperature. The hydrostatic bulk modulus is a single crystal's, in the limit of zero pressure. The minimum conductivity is Cahill's estimate of what vibrations alone would carry in the same solid fully disordered, at high temperature, and isn't the crystal's.", "An elastically stable crystal can still have unstable vibrations.", "The values leave out spin–orbit coupling.", "The remaining notes are on the crystal's structure and ground state.", "The gap of an oxide of Zn, Cd, In or tetravalent Sn in r²SCAN is often half the real one."], "caution": "Some of these results are doubtful; see the notes after them.", "values": {"bulk_modulus_GPa": 185, "shear_modulus_GPa": 75.4, "young_modulus_GPa": 199, "poisson_ratio": 0.32, "elastically_stable": true, "elastic_constants_GPa": {"C11": 220, "C12": 157, "C13": 141, "C33": 381, "C44": 67.8, "C66": 172}, "density_g_per_cm3": 7.88, "hydrostatic_bulk_modulus_GPa": 181, "bulk_modulus_bounds_GPa": [181, 189], "shear_modulus_bounds_GPa": [63.8, 86.9], "universal_anisotropy_index": 1.9, "bulk_over_shear_modulus": 2.45, "young_moduli_along_x_y_z_GPa": [101, 101, 276], "linear_compressibilities_along_x_y_z_per_TPa": [2.31, 2.31, 0.91], "longitudinal_sound_speed_km_per_s": 6.01, "transverse_sound_speed_km_per_s": 3.09, "mean_sound_speed_km_per_s": 3.46, "debye_temperature_K": 442, "minimum_lattice_thermal_conductivity_W_per_m_K": 1.2}, "structure": {"cell": {"a": 4.836, "c": 9.74}, "sites": [["Tl", "2a", 0, 0, 0], ["Sn", "2a", 0, 0, 0.3316], ["Sb", "2a", 0, 0, 0.667], ["O", "4c", 0.1792, 0.1792, 0.5044], ["O", "4c", 0.1986, 0.1986, 0.8164], ["O", "4c", 0.2084, 0.2084, 0.1776]], "relaxed_in": "r²SCAN", "starting_structure": "a calculated one from the Alexandria database"}, "ground_state": {"method": "r²SCAN", "program": "dft", "energy_above_hull_meV_per_atom": 25, "magnetic_order": "none"}, "notes_on_the_results": {"notes": ["The crystal is so anisotropic that its polycrystal's shear modulus, and what follows from that, is only a rough guide."]}, "run_times": {"this_property": ["r²SCAN relaxation in a fixed cell for the elastic constants, 5 runs (18 atoms, 216 k-points): from 18 s to 31 s (both of those: 5 steps) on 16 vCPUs, summing to 2.0 min.", "r²SCAN single point for the elastic constants (18 atoms, 216 k-points): 9 s on 4 vCPUs (AMD EPYC).", "Together these used 33 vCPU-minutes."]}}